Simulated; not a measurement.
{"formula": "SrPt2Sb2", "space_group": "P4/nmm", "property": "plasma frequency and Fermi velocity", "method": {"name": "r²SCAN", "program": "The DFT code and BoltzTraP2 26.3.1", "known_error": "In our tests on 28 metals, its plasma frequencies missed the measured ones by 13% in the median and were mostly too high, most of all in the magnets Fe and FeSn, at 1.7 and 2.6 times the measured."}, "notes": ["BoltzTraP2 interpolated the bands from 105 irreducible k-points. The sums over the Fermi surface are at 300 K, without spin–orbit coupling. The plasma frequency is Drude's, unscreened. All electrons are taken to have one mean free path λ, which isn't calculated. Correlations that make electrons heavier are left out."], "structure": {"origin_choice": 2, "cell": {"a": 4.71, "c": 10.55}, "sites": [["Sr", "2c", 0.25, 0.25, 0.2402], ["Pt", "2a", 0.75, 0.25, 0], ["Pt", "2c", 0.25, 0.25, 0.6239], ["Sb", "2b", 0.75, 0.25, 0.5], ["Sb", "2c", 0.25, 0.25, 0.8743]], "relaxed_in": "r²SCAN", "starting_structure": "a calculated one from the Materials Cloud three-dimensional crystals database, as copied in the data set Massive Atomic Diversity"}, "values": {"plasma_frequency_eV": 3.88, "rms_fermi_velocity_1e5_m_per_s": 5.27, "resistivity_times_mean_free_path_1e-16_ohm_m2": 20.2, "lowest_plasma_frequency_eV": 2.78, "highest_plasma_frequency_eV": 4.32, "resistivity_times_mean_free_path_along_best_axis_1e-16_ohm_m2": 16.1, "resistivity_times_mean_free_path_along_worst_axis_1e-16_ohm_m2": 41.3}, "ground_state": {"method": "r²SCAN", "program": "dft", "energy_above_hull_meV_per_atom": 2, "magnetic_order": "none"}, "notes_on_the_results": {"notes": ["The plasma frequency is 4.32 eV in the ab plane and 2.78 along c, with a root mean square of 3.88.", "The resistivity times λ is 16.1 × 10⁻¹⁶ Ω m² in the ab plane and 41.3 along c, with a harmonic mean of 20.2."]}, "run_times": {"this_property": ["r²SCAN single point with band energies (10 atoms, 196 k-points, bands at 40 k-points): 10 s on 4 vCPUs (AMD EPYC).", "r²SCAN single point with band energies, 2 runs (10 atoms, 196 k-points): 8 s (bands at 105 k-points) and 22 s (bands at 320 k-points) on 16 vCPUs (AMD EPYC).", "BoltzTraP2, band interpolation and Boltzmann transport, 2 runs (10 atoms, 5 bands): 6 s (40 irreducible k-points) and 7 s (105 irreducible k-points) on 4 vCPUs (AMD EPYC).", "Together these used 9.5 vCPU-minutes."]}}